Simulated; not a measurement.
{"formula": "BaTb2S4", "space_group": "Pnma", "property": "point defect", "of": {"defect": "K on Ba's site"}, "method": {"name": "r²SCAN+rVV10 supercell at one k-point, searched from several starting structures in PBEsol, corrected for its size, and set against HSE06's band edges", "program": "VASP 6.6.1, with our DFT code for the band edges and the permittivity, and pydefect 0.10.1 for the correction", "known_error": "Twenty-four acceptors' levels were 0.26 eV from measured ones on average, and mostly too deep; formation energies were 0.5 eV off for Schottky and Frenkel pairs, nearly all in halides, and a like calculation of neutral oxygen vacancies was 0.8 eV off."}, "notes": ["Charges from +1 to −1 were calculated, in a supercell of 84 atoms whose images lie 12.1 Å apart. There, at one mean-value k-point, away from Γ, VASP relaxed ten defect structures with PBEsol, and then, with r²SCAN+rVV10, the best at each charge that the defect held. A relaxation stops, often at its first step in the second functional, once it is predicted to gain under 4 meV more in the first or 8 meV in the second, and that gain is counted. One that runs out of steps may have up to 50 meV left. The size correction (after Kumagai and Oba) uses a static permittivity of 13.7 to 15.5 by axis.", "This K has no valence electron left to give once the defect's charge is −1, so at +1 the further holes are on the host's atoms. Only the nearest neighbours are listed, so longer bonds may be left out. HSE06 often makes so wide a gap too narrow, by a few tenths of an eV or, in the widest, by over 2 eV, so levels may lie further from one edge or both than is given, and one just inside the true gap may be missed. The edges' error also passes into the formation energies of charged states, and of those with a shallow or localised carrier.", "The remaining notes are on the crystal's structure and ground state.", "Tb is calculated as trivalent, with its 4f electrons held in the core, so their moment and levels are left out. Its PAW file is pslibrary's, regenerated with an added f projector that was set by agreement with VASP.", "The gap in r²SCAN+rVV10 is usually too narrow, but the 4f levels that are left out, above all Pr's and Tb's, can really lie inside a wide gap, and make the real one narrower still."], "caution": "Some of these results are doubtful; see the notes after them.", "values": {"host_band_gap_eV": 2.58, "stable_charges": [1, -1], "further_charges_may_be_stable": true, "transition_levels": [{"charges": "+1/-1", "above_valence_band_eV": 0.21, "below_conduction_band_eV": 2.37}], "formation_energy_with_fermi_level_at_valence_band_top_eV": {"+1": 0.95, "-1": 1.37}, "formation_energy_with_fermi_level_in_mid_gap_eV": 0.08, "growth_for_these_energies": {"favours_the_defect": "most", "chemical_potentials_from_elements_at_0_K_eV": {"K": -2.62, "Ba": -5.17}, "in_equilibrium_with": ["solid TbS₂ from the Materials Project", "solid KTbS₂ from the Materials Project"]}}, "structure": {"cell": {"a": 12.22, "b": 4.044, "c": 14.525}, "sites": [["Ba", "4c", 0.2432, 0.25, 0.1614], ["Tb", "4c", 0.0697, 0.25, 0.392], ["Tb", "4c", 0.0781, 0.25, 0.8979], ["S", "4c", 0.0808, 0.25, 0.5781], ["S", "4c", 0.2916, 0.25, 0.8345], ["S", "4c", 0.3737, 0.25, 0.5229], ["S", "4c", 0.4791, 0.25, 0.2827]], "relaxed_in": "r²SCAN+rVV10", "starting_structure": "a calculated one from the Materials Project"}, "ground_state": {"method": "r²SCAN+rVV10", "program": "our DFT code", "energy_above_hull_meV_per_atom": 0, "magnetic_order_without_4f_moments": "none"}, "notes_on_the_results": {"notes": ["Aligned by the mean electrostatic potential, HSE06's valence-band top lies 0.36 eV below r²SCAN+rVV10's, and its conduction-band bottom 0.18 eV above r²SCAN+rVV10's, whose gap is 2.04 eV with the supercell's settings. The 4f electrons of Tb are held in the core, so any band edge, level or trapping that they would bring is left out. Unless it is said below, a deep level stays put while those edges move, so its depth changes by that edge's shift.", "The level (+1/−1) takes more than one electron at once, but there the charge 0 lies 0.01 eV higher with its hole self-trapped (and its self-interaction taken out), so near that a negative U isn't shown.", "At a charge of −1, it has 8 S at 3.22 to 3.44 Å and 1 Tb at 3.90 Å, where Ba had 8 S at 3.19 to 3.38 Å and 1 Tb at 3.96 Å. At a charge of +1, it has 8 S at 3.04 to 3.37 Å, where Ba had 8 S at 3.19 to 3.38 Å, and one S atom has moved 1.0 Å off its site, and two S have formed a bond of 2.13 Å.", "The following capture's numbers are only for information, and aren't settled, since one of its two states is never stable. At a charge of 0 the defect can capture an electron from the conduction-band bottom, which frees 2.38 eV. The atoms then move, by 2.0 amu^½ Å in mass-weighted distance, and give 0.25 eV to phonons, so the emission peaks at 2.12 eV. Of that relaxation, 0.14 eV is the correction for the cell's size, mostly for the ions' polarisation beyond it. The motion and its forces are only those within the cell. By the forces that set off that motion, the phonons' mean energy is 26 meV, and so the Huang–Rhys factor is 9.7. That makes the band 0.19 eV wide at half its height in the cold, and 0.28 eV at 300 K. The two states' parabolas cross 4.5 eV up, which is the classical barrier to capture without light. Any error in HSE06's gap passes into these energies. This capture is at the level (0/−1), 0.20 eV above the valence-band top and 2.38 eV below the conduction-band bottom. That isn't among the levels above, since the state at a charge of 0 misses being stable by 0.01 eV where it comes nearest. In that state the hole traps itself. 22% of its orbital is on one S, with 11% on another S nearby. The first S's 3 bonds to Tb, of 2.74 Å, lengthen by between 0.03 and 0.06 Å, its bond to Ba, of 3.17 Å, lengthens by 0.02 Å, and its bond to K, of 3.22 Å, lengthens by 0.04 Å.", "With the Fermi level at the valence-band top, the formation energy is 1.17 eV at a charge of 0. By these runs that charge is never stable.", "With the Fermi level less than 1.21 eV below the conduction-band bottom its energy is below zero, so it would form until it had pushed the Fermi level back."]}, "run_times": {"this_property": ["Our DFT code, r²SCAN single point (28 atoms, 12 k-points): 29 s on 4 vCPUs (Intel Xeon).", "Our DFT code, r²SCAN single point (28 atoms, 81 k-points): 12 s on 16 vCPUs (Intel Xeon).", "Our DFT code, r²SCAN single point with band energies (28 atoms, 12 k-points, bands at 45 k-points): 22 s on 16 vCPUs (Intel Xeon).", "Our DFT code, r²SCAN single point with band energies, 2 runs (28 atoms, bands at 4 k-points): 35 s (24 k-points) and 40 s (12 k-points) on 4 vCPUs (Intel Xeon).", "Our DFT code, HSE06 single point (28 atoms, 12 k-points): 2.6 min on 32 vCPUs (Intel Xeon).", "Our DFT code, r²SCAN DFPT Γ-point phonons, permittivity and Born charges with their ground state (28 atoms, 24 k-points, 160-point k-mesh for the field's response in a reduced basis): 34 min on 16 vCPUs (Intel Xeon).", "pydefect, finite-size charge corrections, 18 runs: 2 to 5 s each on 4 vCPUs (AMD EPYC), summing to 50 s.", "Its runs, timed or not, include those on the perfect crystal, and any on an element, but not those behind its hull of competing phases."]}}